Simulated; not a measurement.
{"material": "amorphous La₀.₉Ca₀.₁O₁.₂₄N₀.₁₄ on GaN", "family": "amorphous insulators on GaN and silicon carbide", "design": {"channel": "GaN", "host": "La", "guest": "Ca", "share": 0.1, "nitrogen": 0.1}, "what": "one cell of amorphous La₀.₉Ca₀.₁O₁.₂₄N₀.₁₄", "formula": "Ca4La35N5O49", "method": "Quenched from the melt with the learned potential PET-MAD, which also gave the vibrations, and relaxed with its cell in r²SCAN (our DFT code). The gap with vibrations is from one snapshot, so its difference from the gap at rest is noisy. A gap is at Γ. It passes over one filled level for every 20 anions, and up to as many empty ones that are spread over fewer than ten atoms. The optical permittivity is from r²SCAN in VASP.", "check_against_measurements": {"summary": "Barriers for holes were compared with 18 photoemission values from three groups, mostly of simple oxides on GaN. A change of insulator within one group's values was 0.63 eV off, against 1.03 eV for predicting no change, but among the metal oxides alone it was hardly better than predicting no change. Barriers for electrons failed the same check (1.6 eV off, no better than no change), and oxynitrides, the interface's own dipole and the other properties are unchecked.", "properties": {"barrier for holes": {"bar": "missed, with an error in a change of 0.63 eV, where 0.5 was allowed and predicting no change gives 1.03", "least_change_taken_as_resolved": "0.65 eV"}}, "failed": {"barrier for electrons": "an error in a change of 1.63 eV, against a bar of 0.50 and 1.60 for predicting no change"}}, "known_limit": "Against 12 measured cases on GaN and SiC, ten of this method's conduction edges were within about 0.8 eV, as often high as low. MgO's was about 3 eV too low, and that of an oxide of Al and Ti 1.5 eV too high. So a change in the barrier for electrons between insulators was no better than predicting none.", "caveats": ["By our own rule, a cell is partly crystallised if its cations' strongest Bragg peak is over half a perfect crystal's. Glassy ones have 0.15 to 0.4 of it, and some lie between.", "The hybrid's gaps of these glasses can miss those of real films by about 2 eV either way. Silica's is 9.9 eV against a measured 8.9 (Afanas'ev and Stesmans, 2000), and MgO's barriers on GaN are 2.3 eV for holes and 0.1 for electrons, against a measured 1.2 and 2.8 (Supardan and colleagues, 2019)."], "quench_ps": 14.1, "partly_crystallised": false, "density_g_cm3": 5.787, "optical_permittivity_zz": 4.461, "gap_ev": {"r2scan": 2.734, "hse06": 3.549, "dielectric_dependent_pbe0": 4.084, "dielectric_dependent_pbe0_with_vibrations": 3.918}, "cations": {"Ca": {"anions_around": 5.25, "median_bond_angstrom": 2.367}, "La": {"anions_around": 5.971, "median_bond_angstrom": 2.446}}, "largest_force_left_ev_angstrom": 0.024, "structure_from_learned_potential": {"lattice_angstrom": [[11.816, 0.0, 0.0], [0.0, 11.816, 0.0], [0.0, 0.0, 11.816]], "sites_fractional": [["O", 0.11, 0.9611, 0.2728], ["La", 0.5885, 0.6692, 0.115], ["La", 0.695, 0.9227, 0.685], ["La", 0.2666, 0.8905, 0.726], ["O", 0.4618, 0.1051, 0.3107], ["La", 0.7847, 0.9, 0.0551], ["La", 0.3946, 0.7101, 0.3658], ["La", 0.1638, 0.8114, 0.1481], ["N", 0.6656, 0.0121, 0.8745], ["O", 0.2998, 0.0834, 0.8217], ["O", 0.7333, 0.5581, 0.0291], ["O", 0.2346, 0.2409, 0.47], ["O", 0.8401, 0.2985, 0.916], ["La", 0.165, 0.0566, 0.9538], ["La", 0.4996, 0.4258, 0.2563], ["O", 0.3033, 0.7446, 0.5584], ["N", 0.4965, 0.2891, 0.907], ["O", 0.8227, 0.0888, 0.6861], ["O", 0.2974, 0.088, 0.1015], ["La", 0.1644, 0.8701, 0.4449], ["La", 0.2369, 0.1569, 0.2857], ["O", 0.54, 0.8323, 0.4776], ["O", 0.7697, 0.7613, 0.1919], ["La", 0.5127, 0.8852, 0.9314], ["O", 0.461, 0.6872, 0.849], ["O", 0.9738, 0.5392, 0.6747], ["O", 0.0218, 0.9977, 0.8287], ["La", 0.4436, 0.0112, 0.4861], ["O", 0.2148, 0.8544, 0.9412], ["O", 0.5904, 0.946, 0.1204], ["Ca", 0.4108, 0.9556, 0.1872], ["O", 0.7399, 0.0461, 0.3423], ["O", 0.8624, 0.0945, 0.0956], ["N", 0.2332, 0.0044, 0.5778], ["O", 0.9408, 0.5997, 0.9074], ["La", 0.6303, 0.1236, 0.2123], ["La", 0.9801, 0.988, 0.6303], ["O", 0.6492, 0.3155, 0.1719], ["O", 0.6786, 0.6933, 0.6516], ["O", 0.9775, 0.8167, 0.0526], ["La", 0.3088, 0.6441, 0.9661], ["La", 0.1726, 0.5037, 0.2584], ["N", 0.8261, 0.3511, 0.519], ["O", 0.9531, 0.1053, 0.4779], ["La", 0.5036, 0.1352, 0.7776], ["La", 0.6597, 0.3771, 0.9854], ["La", 0.8698, 0.3717, 0.7123], ["O", 0.0505, 0.2764, 0.6941], ["O", 0.2869, 0.4481, 0.9154], ["La", 0.3694, 0.3792, 0.5079], ["Ca", 0.2317, 0.1883, 0.6689], ["La", 0.6572, 0.4974, 0.5498], ["O", 0.1792, 0.6395, 0.8017], ["La", 0.3336, 0.2894, 0.0249], ["La", 0.4835, 0.7206, 0.6528], ["La", 0.0319, 0.7712, 0.8535], ["O", 0.2395, 0.4419, 0.6687], ["O", 0.1446, 0.6217, 0.0935], ["La", 0.438, 0.4372, 0.7842], ["O", 0.5559, 0.3768, 0.4364], ["La", 0.9138, 0.6253, 0.0939], ["La", 0.7132, 0.7993, 0.3857], ["La", 0.9688, 0.2857, 0.097], ["La", 0.8759, 0.4722, 0.3687], ["Ca", 0.7559, 0.1535, 0.5115], ["La", 0.9383, 0.0532, 0.2894], ["La", 0.8426, 0.1072, 0.8778], ["O", 0.0633, 0.483, 0.4256], ["O", 0.3391, 0.5208, 0.3659], ["O", 0.4868, 0.5047, 0.0714], ["O", 0.1862, 0.7049, 0.3188], ["La", 0.1525, 0.6011, 0.5923], ["O", 0.8525, 0.8059, 0.7753], ["O", 0.3908, 0.77, 0.1184], ["La", 0.1139, 0.4447, 0.827], ["O", 0.6836, 0.4576, 0.7572], ["N", 0.0438, 0.2231, 0.2733], ["O", 0.5957, 0.0768, 0.5954], ["O", 0.1263, 0.2629, 0.9812], ["Ca", 0.8828, 0.7084, 0.6035], ["O", 0.4121, 0.2714, 0.6711], ["O", 0.3116, 0.3362, 0.2148], ["O", 0.469, 0.9118, 0.7329], ["O", 0.4728, 0.5293, 0.6083], ["La", 0.7482, 0.6385, 0.8374], ["O", 0.9665, 0.4618, 0.1882], ["O", 0.336, 0.9014, 0.3501], ["La", 0.0414, 0.2801, 0.4851], ["O", 0.8301, 0.8789, 0.5291], ["O", 0.5684, 0.6248, 0.306], ["O", 0.0666, 0.7935, 0.6256], ["O", 0.7983, 0.6271, 0.4459], ["O", 0.6663, 0.7752, 0.9567]]}, "structure_after_r2scan": {"lattice_angstrom": [[11.439, 0.009, 0.025], [0.009, 11.825, -0.9], [0.025, -0.9, 12.534]], "sites_fractional": [["O", 0.1203, 0.9834, 0.2689], ["La", 0.5814, 0.6636, 0.1017], ["La", 0.6649, 0.9069, 0.6684], ["La", 0.2506, 0.8874, 0.7089], ["O", 0.4388, 0.1367, 0.3117], ["La", 0.7775, 0.9082, 0.1208], ["La", 0.3934, 0.7311, 0.3991], ["La", 0.1769, 0.8294, 0.141], ["N", 0.6357, 0.0182, 0.8642], ["O", 0.3011, 0.133, 0.8569], ["O", 0.7337, 0.5502, 0.0089], ["O", 0.2351, 0.2227, 0.4388], ["O", 0.8403, 0.2554, 0.9282], ["La", 0.1816, 0.0488, 0.9661], ["La", 0.4986, 0.4513, 0.2642], ["O", 0.3102, 0.7394, 0.572], ["N", 0.5078, 0.2912, 0.8986], ["O", 0.8125, 0.0973, 0.7028], ["O", 0.2962, 0.0271, 0.1149], ["La", 0.1544, 0.9173, 0.4339], ["La", 0.2393, 0.1842, 0.2466], ["O", 0.5579, 0.7807, 0.5141], ["O", 0.7695, 0.7439, 0.2011], ["La", 0.5169, 0.9064, 0.9527], ["O", 0.495, 0.6328, 0.8533], ["O", 0.9855, 0.584, 0.6575], ["O", 0.068, 0.98, 0.8122], ["La", 0.4064, 0.0856, 0.4949], ["O", 0.2052, 0.8429, 0.9523], ["O", 0.5953, 0.0012, 0.1274], ["Ca", 0.4314, 0.9567, 0.2132], ["O", 0.741, 0.0474, 0.3284], ["O", 0.8889, 0.0783, 0.0869], ["N", 0.2429, 0.022, 0.5963], ["O", 0.9458, 0.6023, 0.8904], ["La", 0.6237, 0.1775, 0.2634], ["La", 0.9734, 0.985, 0.641], ["O", 0.6928, 0.3373, 0.1856], ["O", 0.6857, 0.6773, 0.674], ["O", 0.974, 0.8164, 0.0547], ["La", 0.3058, 0.6549, 0.94], ["La", 0.1717, 0.5291, 0.2489], ["N", 0.8257, 0.3078, 0.5442], ["O", 0.9838, 0.0763, 0.4786], ["La", 0.4923, 0.1242, 0.7793], ["La", 0.6678, 0.3631, 0.0029], ["La", 0.8403, 0.2952, 0.7343], ["O", 0.0428, 0.2873, 0.7022], ["O", 0.2822, 0.4503, 0.8759], ["La", 0.3625, 0.378, 0.4975], ["Ca", 0.2219, 0.1999, 0.7078], ["La", 0.688, 0.4579, 0.5519], ["O", 0.1955, 0.6676, 0.7814], ["La", 0.335, 0.3319, 0.0028], ["La", 0.4787, 0.6891, 0.6676], ["La", 0.0243, 0.7832, 0.859], ["O", 0.194, 0.4403, 0.5968], ["O", 0.1578, 0.628, 0.0891], ["La", 0.4748, 0.4243, 0.7775], ["O", 0.5692, 0.3584, 0.4061], ["La", 0.9232, 0.6255, 0.077], ["La", 0.7124, 0.7521, 0.3888], ["La", 0.9593, 0.2703, 0.0937], ["La", 0.8769, 0.4335, 0.3284], ["Ca", 0.7612, 0.1014, 0.5136], ["La", 0.9422, 0.0742, 0.2915], ["La", 0.8243, 0.0506, 0.8903], ["O", 0.0548, 0.4951, 0.3961], ["O", 0.3352, 0.5328, 0.3853], ["O", 0.4924, 0.4806, 0.0813], ["O", 0.1844, 0.7263, 0.3268], ["La", 0.141, 0.6175, 0.5398], ["O", 0.8579, 0.8535, 0.7648], ["O", 0.4085, 0.7799, 0.0928], ["La", 0.0975, 0.488, 0.7677], ["O", 0.6909, 0.4403, 0.757], ["N", 0.9931, 0.2554, 0.2866], ["O", 0.5799, 0.0607, 0.5919], ["O", 0.1511, 0.2316, 0.0606], ["Ca", 0.871, 0.7131, 0.604], ["O", 0.3992, 0.2595, 0.6508], ["O", 0.322, 0.3577, 0.2008], ["O", 0.4472, 0.8795, 0.7659], ["O", 0.4875, 0.4945, 0.6113], ["La", 0.7355, 0.6313, 0.841], ["O", 0.9681, 0.4736, 0.1728], ["O", 0.3538, 0.9197, 0.3721], ["La", 0.043, 0.2907, 0.5033], ["O", 0.8055, 0.8815, 0.5316], ["O", 0.5513, 0.6484, 0.2871], ["O", 0.0618, 0.8098, 0.58], ["O", 0.7893, 0.5916, 0.4453], ["O", 0.6782, 0.7935, 0.9831]]}, "run_times": ["r²SCAN and HSE06 on the channel's crystal in our DFT code (4 atoms): 11 s on 16 vCPUs (Intel Xeon).", "melt, quench and vibrations of the glass with PET-MAD, 6 runs (93 atoms): 1,504 to 1,628 s each on 4 vCPUs (AMD EPYC).", "r²SCAN relaxation of the glass in our DFT code, 6 runs (93 atoms): 312 to 1,517 s each on 16 vCPUs (Intel Xeon).", "levels of the glass in our DFT code, once with HSE06 and twice with dielectric-dependent PBE0, 6 runs (93 atoms): 301 to 491 s each on 16 vCPUs (AMD EPYC, Intel Xeon).", "melt and quench of the insulator on the channel with PET-MAD, 10 runs (272 atoms): 555 to 3,339 s each on 16 vCPUs (AMD EPYC, Intel Xeon).", "r²SCAN relaxation of the stack in our DFT code, 10 runs (362 atoms): 483 to 1,519 s each on 16 vCPUs (AMD EPYC, Intel Xeon)."]}